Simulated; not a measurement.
{"formula": "NdBi2O4I", "space_group": "P4/mmm", "property": "lattice thermal conductivity", "of": {"temperature_K": 600}, "method": {"name": "the phonons' Boltzmann equation with three-phonon, four-phonon and isotope scattering, and wave-like tunnelling between branches, on forces from r²SCAN", "program": "Our DFT code, phono3py 4.13 and FourPhonon 1.3, with our own scripts for the force constants", "known_error": "In our test of r²SCAN near 300 K on 7 crystals with such strongly damped phonons, it was typically a factor of 1.4 from the measured value, and mostly too low."}, "notes": ["The conductivity is a mean over directions, for the perfect lattice as it is at 0 K, whether or not that survives to this temperature.", "The force constants were fitted to the forces in 90 randomly displaced supercells, with Born charges found by perturbation theory in our DFT code with r²SCAN.", "The strongest bonds set the cubic forces' share, which says little of a loosely held atom.", "The carriers' medians are weighted by the heat that each mode carries, and that of the free path needn't be the product of the other two. These medians follow whichever modes still carry the heat, so more scattering can raise them.", "The carriers' speed along a direction is only its part that way, and the figures that name no direction are of the mean.", "Branches are counted from the lowest at each wavevector.", "The phonons' mesh has 1,125 wavevectors, and a listed mode's share of the heat is that of all its equivalent wavevectors together. The modes nearest Γ also stand for the longer waves that the mesh misses, so their shares, and those of the lowest frequencies, depend on the mesh. The four-phonon rates are sampled at random, so the lifetime and share of a mode that is scattered mostly that way can be far off.", "Tunnelling between branches is in the conductivity, and is left out of the shares of the heat and of the medians.", "The 4f levels of Nd, which scatter phonons and hold heat in a real crystal, are left out.", "Wavevectors q are in the reciprocal axes of the conventional cell.", "The vibrations are calculated without spin–orbit coupling, which can shift them with such heavy atoms.", "Our tests of these vibrations against measurement had no crystal with a partly filled 4f shell in the core.", "The remaining notes are on the crystal's structure and ground state.", "Nd is calculated as trivalent, with its 4f electrons held in the core, so their moment and levels are left out. Its PAW file is pslibrary's, regenerated with an added f projector that was set by agreement with VASP.", "The gap in r²SCAN is typically 20 to 30% too narrow, by our tests.", "With spin–orbit coupling a gap in r²SCAN is usually too narrow, so it needn't be nearer the real one than the gap without.", "The ground state's values with spin–orbit coupling are our DFT code's without it, plus the changes that VASP finds in r²SCAN, since our DFT code can't add it with our PAW files that hold 4f electrons in the core."], "caution": "Some of these results are doubtful; see the notes after them.", "structure": {"cell": {"a": 3.978, "c": 9.744}, "sites": [["Nd", "1a", 0, 0, 0], ["Bi", "2h", 0.5, 0.5, 0.2587], ["O", "4i", 0, 0.5, 0.1499], ["I", "1b", 0, 0, 0.5]], "relaxed_in": "r²SCAN", "starting_structure": "a measured one from the Crystallography Open Database"}, "values": {"conductivity_W_per_m_K": 2.5, "conductivity_by_axis_W_per_m_K": {"a": 3.4, "b": 3.4, "c": 0.8}, "isotopically_pure_conductivity_W_per_m_K": 2.5, "conductivity_in_100_nm_grains_W_per_m_K": 2.2, "conductivity_by_axis_within_one_100_nm_grain_W_per_m_K": {"a": 3.0, "b": 3.0, "c": 0.58}, "frequency_below_which_heat_is_carried_in_100_nm_grains_cm-1": {"50%": 69, "90%": 305}, "percent_of_heat_by_the_lowest_three_branches_in_100_nm_grains": 48, "lattice_thermal_diffusivity_mm2_per_s": 1.2, "isochoric_heat_capacity_MJ_per_m3_K": 2.07, "heat_carriers": {"median_free_path_nm": 7.5, "median_speed_km_per_s": 2.0, "median_lifetime_ps": 4.6, "percent_of_heat_capacity_that_carries_half_the_heat": 3.9}, "heat_carriers_along_the_best_direction": {"median_speed_km_per_s": 1.6, "median_lifetime_ps": 4.1, "percent_of_heat_capacity_that_carries_half_the_heat": 3.1}, "heat_carriers_along_the_worst_direction": {"median_speed_km_per_s": 1.8, "median_lifetime_ps": 18, "percent_of_heat_capacity_that_carries_half_the_heat": 0.08}, "frequency_below_which_heat_is_carried_cm-1": {"50%": 62, "90%": 288}, "percent_of_heat_by_frequency_cm-1": {"0 to 50": 41, "50 to 100": 37, "100 to 150": 7, "150 to 200": 3, "200 to 250": 1, "250 to 300": 3, "300 to 350": 4, "over 350": 4}, "percent_of_heat_by_branch": {"1": 15, "2": 23, "3": 17, "4": 6, "5": 5, "6": 5, "7 to 24": 29}, "modes_that_carry_the_most_heat": [{"branch": 2, "at": "q = (1/15, 0, 0)", "equivalent_wavevectors": 4, "frequency_cm-1": 16, "speed_km_per_s": 2.8, "lifetime_ps": 70, "percent_of_heat": 3.8}, {"branch": 1, "at": "q = (1/15, 0, 1/5)", "equivalent_wavevectors": 8, "frequency_cm-1": 19, "speed_km_per_s": 2.1, "lifetime_ps": 49, "percent_of_heat": 3.0}, {"branch": 3, "at": "q = (1/15, 0, 0)", "equivalent_wavevectors": 4, "frequency_cm-1": 24, "speed_km_per_s": 4.3, "lifetime_ps": 20, "percent_of_heat": 2.6}, {"branch": 3, "at": "q = (0, 0, 1/5)", "equivalent_wavevectors": 2, "frequency_cm-1": 23, "speed_km_per_s": 3.1, "lifetime_ps": 37, "percent_of_heat": 1.6}, {"branch": 2, "at": "q = (1/15, 1/15, 0)", "equivalent_wavevectors": 4, "frequency_cm-1": 18, "speed_km_per_s": 2.2, "lifetime_ps": 48, "percent_of_heat": 1.5}, {"branch": 3, "at": "q = (1/15, 0, 1/5)", "equivalent_wavevectors": 8, "frequency_cm-1": 30, "speed_km_per_s": 3.2, "lifetime_ps": 9.7, "percent_of_heat": 1.4}, {"branch": 2, "at": "q = (1/15, 0, 1/5)", "equivalent_wavevectors": 8, "frequency_cm-1": 21, "speed_km_per_s": 2.3, "lifetime_ps": 18, "percent_of_heat": 1.4}, {"branch": 3, "at": "q = (1/15, 1/15, 0)", "equivalent_wavevectors": 4, "frequency_cm-1": 36, "speed_km_per_s": 4.1, "lifetime_ps": 13, "percent_of_heat": 1.4}], "heat_capacity_weighted_anharmonic_linewidth_percent_of_frequency": 7.3, "cubic_forces_at_classical_thermal_displacements_percent_of_harmonic": 23, "four_phonon_percent_of_heat_carrying_phonons_scattering": 22, "tunnelling_percent_of_conductivity": 12}, "ground_state": {"method": "r²SCAN", "program": "our DFT code", "energy_above_hull_meV_per_atom": 0, "magnetic_order_without_4f_moments": "none"}, "notes_on_the_results": {"notes": ["The conductivity would be 40% higher without four-phonon scattering, and 1% lower in the relaxation-time approximation.", "Our own correction for the longest sound waves, which phono3py's mesh samples poorly, gives 7% of the conductivity.", "The grains' walls are taken to scatter every phonon. The conductivity in grains includes 0.30 W/(m K) of tunnelling, which was calculated again with the walls' scattering added to the modes' widths. The values by axis within one grain include tunnelling.", "Tunnelling isn't calculated again for the mean values without four-phonon scattering and with one isotope of each element, but is held at 0.30 W/(m K).", "By the fitted force constants, the lowest optical mode at Γ is 52 cm⁻¹, moving the atoms mostly perpendicular to c, with 82% of its kinetic energy on I and 16% on Bi; and the lowest mode of the waves that double the cell, at Z, is 26 cm⁻¹, moving the atoms mostly perpendicular to c, with 70% of its kinetic energy on Bi and 21% on Nd. Under 40 cm⁻¹ the fit can be off by tens of cm⁻¹, and can hide a weak instability. A mode can be low because its atoms are heavy, so these shares needn't show which atom is held most loosely.", "At 600 K its phonons are strongly damped. Heat then also shifts their frequencies, which is left out, and can change the value by a third or more.", "A separate calculation of its harmonic spectrum, by frozen waves, found no imaginary mode at its own wavevectors.", "The remaining notes are on the crystal's structure and ground state.", "The ground state's band edges weren't searched for again with spin–orbit coupling, so its gap with that may be too wide."]}, "run_times": {"this_property": ["Drawing of randomly displaced supercells: 1 s on 4 vCPUs (AMD EPYC).", "Our DFT code, r²SCAN single point, 82 runs: from 15 s (24 atoms, 12 k-points) to 35 s (40 atoms, 8 k-points) on 4 vCPUs (AMD EPYC), summing to 37 min.", "Our DFT code, r²SCAN single point, 12 runs: from 12 s (24 atoms, 36 k-points) to 29 s (40 atoms, 3×3×3 k-mesh) on 16 vCPUs (AMD EPYC), summing to 3.4 min.", "Our DFT code, r²SCAN DFPT permittivity and Born charges with their ground state (8 atoms, 100 k-points, 400-point k-mesh for the field's response in a reduced basis, 864-point k-mesh for the sum of the electric susceptibility): 2.2 min on 4 vCPUs (AMD EPYC).", "phono3py and FourPhonon, phonon Boltzmann transport with three-phonon scattering and randomly sampled four-phonon processes, after a fit of force constants to given forces (8 atoms, 1,125 three-phonon q-points): 2.7 min on 16 vCPUs (Intel Xeon).", "Together these used 4.2 vCPU-hours."]}}